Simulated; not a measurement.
{"formula": "Sc3OsO", "space_group": "Cmcm", "property": "Mössbauer parameters", "of": {"nucleus": "189Os"}, "method": {"name": "r²SCAN", "program": "dft", "known_error": "These runs use's own PAW data, which differ from the ground state's."}, "notes": ["The parameters are for atoms at rest. Velocities are for the γ ray of 36.2 keV. The coupling is eQVzz, for the ground level's tabulated quadrupole moment Q of +860 mb (Stone, IAEA, INDC(NDS)-0833, 2021).", "The isomer shift is against a source of ¹⁸⁹Ir, from the density at the nucleus by a straight line that is fitted to the measured shifts of 5 sites. So few sites, none of them in an alloy, make the known error itself unsure, and three of them are complex ions, which we calculated in salts of our own choice. We haven't compared this nucleus's calculated couplings with measured ones.", "Spin–orbit coupling is left out, which can move the gradients at and beside Os. In our tests it moved some heavy elements' by next to nothing, and Bi's in Bi₂Se₃ by over half."], "structure": {"cell": {"a": 3.301, "b": 11.632, "c": 8.346}, "sites": [["Sc", "4c", 0, 0.0517, 0.25], ["Sc", "8f", 0, 0.3644, 0.0552], ["Os", "4c", 0, 0.7352, 0.25], ["O", "4a", 0, 0, 0]], "relaxed_in": "r²SCAN", "starting_structure": "a calculated one from the Alexandria database"}, "values": {"sites": {"Os": {"isomer_shift_mm_per_s": -1.75, "quadrupole_coupling_mm_per_s": 10.35, "Vzz_1e21_V_per_m2": 14.5, "asymmetry": 0.31, "Vzz_axis": "along c"}}}, "ground_state": {"method": "r²SCAN", "program": "dft", "energy_above_hull_meV_per_atom": 35, "magnetic_order": "none"}, "notes_on_the_results": {"notes": ["By Löwdin's projections in the DFT code, Os's d orbitals hold 7.30 electrons, and dxy + dx²−y² − (dxz + dyz)/2 − dz² is −0.14, with z along the axis of Vzz. These counts move charge from anions to cations, so they compare only between sites with like neighbours, and to about 0.03 electron. A positive imbalance makes Vzz more positive, but uneven p orbitals, which aren't counted, often outweigh it."]}, "run_times": {"this_property": ["r²SCAN single point with electric field gradients (10 atoms, 2,430 k-points): 58 s on 4 vCPUs (Intel Xeon).", "r²SCAN single point with electric field gradients on a coarser k-mesh as a check (10 atoms, 1,176 k-points): 1.9 min on 4 vCPUs (Intel Xeon).", "r²SCAN single point (10 atoms, 600 k-points): 22 s on 4 vCPUs (AMD EPYC).", "Together these used 13 vCPU-minutes."]}}